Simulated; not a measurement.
{"film": "amorphous InGaZnO₄ of low density (5.24 g/cm³)", "defect": "one added H", "method": "Plane-wave PAW DFT in VASP 6.6.1, with the potentials In_d, Ga_d_GW, Zn, O and H, at 450 eV, in a periodic amorphous cell of about 72 metal atoms, made self-consistent at the one k-point (¼, ¼, ¼). Each run begins with a rough one in PBEsol, which in a charged cell gives a BRMIX warning, as it starts from neutral atoms. Every run is a single point at a structure that r²SCAN relaxed in our DFT code, in a cell that a learned potential had quenched. A defect's structure is a minimum from a search about one site. It needn't be the lowest there, nor its charge the stable one. The cell has one defect for about 100 O, and a uniform background cancels any charge. Its O are matched to the perfect film's by the least movement, which also names any vacant site, and a distance from the defect is from the nearest of that site and its H. r²SCAN and LAK are meta-GGAs, and HSE06 is a screened hybrid. A quadrupole coupling, as NMR sees it, is C_Q = eQV_zz/h, where V_zz is the largest principal value in size of the electric field gradient at the nucleus, with the atoms at rest and no spin. η is that tensor's asymmetry, from 0 to 1, and near 1 the sign of C_Q means little. Q is 2.85783 for ²H, −25.58 for ¹⁷O, 772 for ¹¹⁵In, 107 for ⁷¹Ga and 122 for ⁶⁷Zn, in mb (Pyykkö, Mol. Phys. 116, 1328, 2018), the last good to 8%. The cores are frozen, so their polarisation is left out. The atoms described are any H, any hydroxyl's O, the nearest metal to any H on metal and, where electrons are trapped, the nearby metal or pair of metals whose spheres gain most s electrons in r²SCAN. Beside an H, those must also match the metals that hold the electrons in our DFT code. If that leaves no O or no metal, the most changed one is added, which is that within 4 Å whose 1s level the defect moves most, up or down. In, Ga and Zn count as bonded to O within 2.65, 2.35 and 2.5 Å, and to H within 2.45, 2.2 and 2.25, and H to O within 1.3.", "film's_making": "The film is modelled by 8 cubic, periodic and stoichiometric cells of 168 atoms, with no surface and no hydrogen of their own. A learned potential cooled each from a melt, at 10 K/ps from 1,900 to 700 K, in a swollen box that it then released, which left it less dense, with wider voids. r²SCAN relaxed the cells to zero pressure, though a cube keeps a shear stress of about 1 GPa, and aged them: it put a vacancy (neutral, and +2) or a proton at each O, or a hydride beside each metal atom, relaxed, undid that and relaxed again, and kept any form that was over 0.04 eV lower with no O–O or metal–metal bond. A wider search can still find lower ones. A sputtered or ALD film isn't made so, and its structure may differ.", "known_errors": "Against PySCF's r²SCAN with all electrons in 11 small molecules, the gradients at In, Ga and Zn were on average 10 to 12% too small with the usual potentials, and 2 to 4% with semicore ones, which free the next s and p shells. With either they were about 4% too small at O, and 3% too large at H. In four cells of amorphous InGaZnO₄, semicore potentials raised In's by 10%, Ga's by 9% and Zn's by 4%. No value here is corrected for that. In five defects' cells with the usual potentials, a cutoff of 600 eV or four k-points moved an element's in r²SCAN by under 1% on average. No larger cell was tried, and no second code has repeated a film.", "lab_check": "Against seven measured couplings of Zn, Ga and O in crystalline oxides and hydroxides, r²SCAN's median miss was 20%, which misses our bar of 15%, LAK's 20% and HSE06's 18%. r²SCAN's were 20 to 26% too small at three Ga, 43% at the one Zn, and up to 17% too large at three O. With semicore potentials, which we tried afterwards, its median miss was 18%. We found none at In or H, or in a film.", "series": "Quadrupole couplings: added H atoms in amorphous InGaZnO₄ of low density (5.24 g/cm³)", "cell": {"name": "cell 6, site 159", "atoms_with_no_defect": "In24 Ga24 Zn24 O96", "side_Å": 13.49, "film's_density_g/cm³": 5.24}, "charge": "+1", "hydrogen_is": "a hydroxyl", "atoms_within_4_Å_of_the_defect_or_described_below,_by_their_numbers_in_this_cell,_xyz_in_Å": "H 168: 0.00 0.00 0.00; O 119: 0.51 -0.06 -0.83; O 159: 0.86 -0.80 1.82; In 9: 2.04 -1.35 0.01; In 7: 0.74 1.95 -1.61; O 154: -1.50 -2.14 0.77; O 160: 0.21 2.65 0.76; Ga 34: -1.40 -0.39 -2.49; O 74: -2.72 -0.27 -1.21; Ga 46: -0.43 -2.01 2.25; O 132: -1.08 1.49 -2.47; Zn 60: -0.72 -3.07 -0.75; O 115: 3.16 0.37 0.92; O 163: -2.74 1.61 0.95; O 108: -0.63 -2.08 -2.53; Ga 28: -3.07 -1.31 0.28; Ga 43: -1.42 2.65 1.58; In 5: 2.21 2.27 1.32; O 124: 1.13 -3.25 -0.19; Zn 51: -3.11 1.70 -1.02; O 161: 2.47 2.89 -0.74; O 164: 2.29 1.24 -2.93", "nuclei": [{"nucleus": "²H of atom 168", "is": "a hydroxyl's H", "neighbours_(and_how_many_O_each_metal_has)": "nearest O at 0.973 and 2.17 Å; its O has In at 2.17 Å (6 O), In at 2.17 Å (6 O)", "C_Q_MHz": {"r²SCAN": 0.279, "LAK": 0.279, "HSE06": 0.281}, "η": {"r²SCAN": 0.05, "LAK": 0.06, "HSE06": 0.05}}, {"nucleus": "¹⁷O of atom 119", "is": "a hydroxyl's O", "neighbours_(and_how_many_O_each_metal_has)": "In at 2.17 Å (6 O), In at 2.17 Å (6 O); H at 0.973 Å", "from_the_defect_Å": 0.97, "in_the_perfect_film": "Ga at 1.95 Å (5 O), In at 2.07 Å (5 O), In at 2.07 Å (6 O)", "moved_from_there_Å": 0.45, "in_the_perfect_film_in_r²SCAN": {"C_Q_MHz": 5.43, "η": 0.46}, "C_Q_MHz": {"r²SCAN": -5.73, "LAK": -6.1, "HSE06": -5.68}, "η": {"r²SCAN": 0.68, "LAK": 0.59, "HSE06": 0.73}}, {"nucleus": "⁷¹Ga of atom 34", "is": "the most changed metal within 4 Å", "neighbours": "O at 1.84, 1.85, 1.90 and 1.91 Å; nearest metal Zn at 3.07 Å", "from_the_defect_Å": 2.88, "in_the_perfect_film": "O at 1.87, 1.89, 1.95, 1.97 and 2.05 Å; nearest metal Zn at 3.05 Å", "moved_from_there_Å": 0.31, "in_the_perfect_film_in_r²SCAN": {"C_Q_MHz": -8.1, "η": 0.47}, "C_Q_MHz": {"r²SCAN": 28.4, "LAK": 28.6, "HSE06": 29.3}, "η": {"r²SCAN": 0.26, "LAK": 0.26, "HSE06": 0.27}}], "other_atoms_within_4_Å": {"columns": "the atom (and its neighbours), its distance from the defect in Å, C_Q in MHz in the perfect film in r²SCAN, the same here in r²SCAN, LAK and HSE06, and η here in r²SCAN", "rows": ["O 159 (In2Ga) 2.17 3.54 -3.19 -2.96 -3.33 0.78", "In 9 (6 O, was 5 O) 2.45 93 211 209 222 0.59", "In 7 (6 O) 2.63 297 -246 -244 -260 0.79", "O 154 (Ga2Zn) 2.72 5.35 5.42 4.99 5.61 0.57", "O 160 (In2GaZn) 2.76 -4.23 -3.94 -3.63 -4.16 0.64", "O 74 (Ga2Zn) 2.99 5.17 5.35 4.97 5.50 0.62", "Ga 46 (4 O) 3.05 12.6 11.7 11.7 12.2 0.53", "O 132 (In2Ga, was In2GaZn) 3.08 -1.97 2.58 2.41 2.76 0.37", "Zn 60 (4 O) 3.24 26.5 22.7 23.1 23.1 0.33", "O 115 (In3Ga) 3.31 -2.41 2.71 2.59 2.85 0.92", "O 163 (InGaZn, was InGaZn2) 3.31 3.68 3.79 3.46 4.01 0.26", "O 108 (Ga2Zn) 3.34 4.43 -4.81 -4.57 -4.98 0.85", "Ga 28 (4 O) 3.35 -14.2 13.7 13.7 14.2 0.87", "Ga 43 (4 O) 3.40 -24.9 23.9 24.0 24.9 0.88", "In 5 (5 O) 3.43 -124 -134 -132 -142 0.85", "O 124 (InGaZn) 3.45 5.18 5.09 4.85 5.20 0.33", "Zn 51 (4 O, was 5 O) 3.69 17.0 15.3 15.7 15.5 0.76", "O 161 (In2GaZn) 3.88 -2.09 -2.07 -1.97 -2.15 0.19", "O 164 (In2Zn2) 3.92 -1.79 1.58 1.40 1.79 0.58"]}, "run_times": ["r²SCAN ground state, with core levels and field gradients, in VASP, 2 runs (168 to 169 atoms): 827 to 866 s each on 16 vCPUs (AMD EPYC).", "LAK ground state, with core levels and field gradients, in VASP (169 atoms): 773 s on 16 vCPUs (Intel Xeon).", "HSE06 ground state, with core levels and field gradients, in VASP (169 atoms): 3,049 s on 16 vCPUs (AMD EPYC)."]}